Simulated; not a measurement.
{"defect": "Hf in place of In", "place": "4.6 Å into the amorphous In₃GaZn₂O₈ from interface 1, amorphous In₃GaZn₂O₈ under amorphous HfO₂", "stack": "amorphous HfO₂ on amorphous In₃GaZn₂O₈", "series": ["Hf on the In site of amorphous In₃GaZn₂O₈ in a stack of amorphous HfO₂ on amorphous In₃GaZn₂O₈, by its depth at interface 1, amorphous In₃GaZn₂O₈ under amorphous HfO₂"], "model": "The clean cell has 260 atoms and is 11.0 × 11.0 Å in the plane. It repeats 14 Å of amorphous In₃GaZn₂O₈ and 12 Å of amorphous HfO₂, with no vacuum. The periodic stack has 14 Å of amorphous In₃GaZn₂O₈ and 12 Å of amorphous HfO₂, with two abrupt interfaces and no hydrogen. Both glasses were melted and quenched together, with walls to keep their cations from mixing, on the learned potential NEP89, and then annealed on the learned potential PET-MAD, while a restraint kept the layers from polarising along the normal. This one was chosen from 8 that r²SCAN relaxed, by their energies, gaps, built-in fields and odd coordinations. It was quenched as InGaZnO₄, and In then replaced half of the Ga, evenly in depth and on the sites with more neighbours. r²SCAN aged it by keeping whichever of 812 local disturbances lowered it, and relaxed its atoms and its period at a fixed area. The glass rearranged on that replacement, with atoms moving by up to 2.3 Å, so a site may have other neighbours than in the InGaZnO₄ stack. The disorder of so small a cell leaves a built-in field of about 0.4 V/nm in the amorphous In₃GaZn₂O₈, in r²SCAN. It is one model of many possible local structures.", "method": "Plane-wave PAW DFT in our DFT code, with waves that fade out about a cutoff of 510 eV and end at 561, the one k-point (¼, ¼, ¼) and 0.01 eV of Gaussian smearing. The meta-GGA r²SCAN and the screened hybrid HSE06 each relaxed all the atoms, at a fixed lattice. The learned potential PET-MAD, which knows no charge, relaxed 46 starts near this site and proposed 10 forms. Rough neutral single points, and then the relaxed states' orbitals, suggested which charges could be stable with the Fermi level between about -0.2 and 2.5 eV on HSE06's scale below. No charge past ±4 was tried, nor past ±2 in a cell that differs from the clean one only by an O atom or an added H. r²SCAN relaxed the likeliest forms, and some that were built by rule, with the charge +1 or 0. In each charge that it held, it also relaxed any new form among the lowest two that another learned potential found from those forms and 32 or more distortions. That search had two rounds, whose starts and forms are counted together, repeats included. The second had more and other distortions, and handed up to twice as many forms to r²SCAN. HSE06 relaxed the lowest of them and further starts, with the charge +1 or 0. Each charge's lowest state was then solved again, in every functional, with a free spin and a search for lower electronic states. A charge counts only if it stays at the defect. Its periodic images are removed by this study's own solution of Komsa and Pasquarello's model, with a Gaussian charge and a fitted dipole between layers of calculated permittivity, lined up at the far atoms. As a check, HSE06 relaxed each state again in a cell of twice the area, without that search. A layer's band edges are calculated apart, in the same functional on a k-mesh, and lined up by the potential at its inner atoms. They are the bulk material's, and lack a thin layer's confinement, though a monolayer's are those of the lone sheet. A crystal's have r²SCAN's shift from spin–orbit coupling, which nothing else has, and a glass's lie in the tails of its bands. No energy has vibrations or temperature.", "known_errors": "Against 10 measured levels of dangling bonds at Si and SiC under SiO₂, HSE06 was 0.58 eV off on average (28% of the gap). That failed our check, as it did no better between like cases than predicting no change. On Si its +1/0 levels were on average 0.31 eV too low (28%), and its 0/−1 levels 0.13 eV too high (12%). On SiC those of a C adatom over a second-layer C, which may not be the measured centre, were 2.01 eV too high (62%). Against 46 measured levels of main-group defects in bulk crystals, placed in the middle of such stacks' channels, HSE06 gave a value for 43, and was 0.13 eV off on average (7% of the gap). That missed our marks, but beat predicting no change between like cases. Against 24 measured levels of transition metals placed likewise, HSE06 was 0.18 eV off on average (13% of the gap). That passed our check. Against 9 measured levels in insulators, which are less surely assigned, HSE06 gave a value for 7, and was 0.54 eV off on average (8% of the insulator's calculated gap), mostly too low. That missed our marks, but beat predicting no change between like cases. Against 36 measured valence offsets at insulators, HSE06 was 0.73 eV off on average (36% of their size), mostly too low. That missed our marks, but beat predicting no change between like cases. HSE06's isotropic hyperfine couplings were a median of 22% from 9 measured ones. That missed our marks, but beat predicting no change between like cases. A 4×4 k-mesh moved r²SCAN's formation energies of seven defects by up to 0.03 eV (about 1%) in a stack on Si that is 12 Å wide, and a Si vacancy's by 0.18 eV (about 5%) in one of 11 Å. The search for forms had one round unless the method says two, and it can miss a lower one, above all in a glass. After one round, a harder search put some charge over 0.1 eV lower in r²SCAN in 18 of 70 random defects, by 0.55 eV on average (19% of those formation energies) and up to 1.3. After two, a third round did so in 8 of 50 others, by 0.47 eV on average (23% of those formation energies) and up to 1.0. A state with fewer than two unpaired electrons had our DFT code's light search for lower electronic states, and its standard one lowered none of 180 such states. In 139 defects, VASP's r²SCAN levels on the same structures differed by 0.02 eV on average (0.8% of the first layer's HSE06 gap).", "notes": ["None of the other charges that were tried gave HSE06 a deep level in that range. This cell can't show a shallow level."], "conventions": "Edges, levels and orbitals count from each functional's own valence edge of amorphous In₃GaZn₂O₈, where that layer comes nearest to the defect. A formation energy has the Fermi level there, and exchanges atoms with hcp Hf and tetragonal In. A solid element has its r²SCAN structure, a dense k-mesh, and no spin unless it's Cr, Mn, Fe, Co or Ni. A hybrid's energy for a metal is a doubtful zero, as the program often warned there of an unstable state, and its search lowered Co and Ni by 0.1 to 0.3 eV an atom. Atoms keep their numbers in the clean stack. The near atoms' places count from the defect's centre, with z across the layers. Each is at its periodic image nearest that, so a bond may cross the cell's edge. An IAO charge is an atom's charge in our DFT code's intrinsic atomic orbitals.", "the_site_in_the_clean_stack_in_HSE06": {"atoms": [{"atom": "In34", "bonds_angstrom": ["O 2.062", "O 2.180", "O 2.194", "O 2.224", "O 2.244", "O 2.374"], "iao_charge": 1.19}]}, "band_edges_eV": {"HSE06": {"amorphous In₃GaZn₂O₈": {"valence": 0.0, "conduction": 2.26}, "amorphous HfO₂": {"valence": -0.23, "conduction": 5.32}}, "HISS": {"amorphous In₃GaZn₂O₈": {"valence": 0.0, "conduction": 3.19}, "amorphous HfO₂": {"valence": -0.27, "conduction": 6.08}}, "TASK": {"amorphous In₃GaZn₂O₈": {"valence": 0.0, "conduction": 2.07}, "amorphous HfO₂": {"valence": -0.4, "conduction": 4.91}}, "r²SCAN": {"amorphous In₃GaZn₂O₈": {"valence": 0.0, "conduction": 1.18}, "amorphous HfO₂": {"valence": -0.33, "conduction": 4.11}}}, "lowest held charges as the Fermi level rises through the gap of amorphous In₃GaZn₂O₈": {"HSE06": ["+1"], "HISS": ["+1"], "TASK": ["+1"], "r²SCAN": ["+1"]}, "charge_states": [{"charge": "+1", "formation_energy_eV": {"HSE06": -8.06, "HISS": -8.81, "r²SCAN": -6.98}, "in_HSE06": {"net_spin_moment_mu_B": 0, "atoms": [{"atom": "Hf261", "bonds_angstrom": {"O188": 1.993, "O209": 2.046, "O115": 2.137, "O196": 2.14, "O114": 2.144, "O95": 2.26}, "iao_charge": 1.59}], "new_bonds_angstrom": {"O95–Hf261": 2.26, "O114–Hf261": 2.14, "O115–Hf261": 2.14, "O188–Hf261": 1.99, "O196–Hf261": 2.14, "O209–Hf261": 2.05}, "largest_move_of_a_host_atom_angstrom": {"within 5 Å": 0.27, "beyond": 0.08}, "included_correction_for_periodic_images_eV": 0.08, "near_atoms_angstrom": {"Hf261": [0.0, 0.0, 0.0], "O188": [-1.68, 0.69, -0.83], "O209": [-0.75, -1.9, 0.12], "O115": [0.96, -1.04, -1.61], "O196": [1.98, 0.81, 0.05], "O114": [0.47, -0.63, 2.0], "O95": [-0.05, 1.82, 1.34], "O119": [0.72, 1.83, -2.19], "Ga12": [1.76, 2.5, 1.04], "In23": [2.58, -0.37, 1.91], "In33": [0.47, -2.81, 1.55], "Zn51": [-0.02, 0.81, 3.2], "O79": [2.35, -2.18, 0.8], "Zn59": [-2.61, -2.05, -0.29], "In4": [2.56, 0.57, -2.08], "In14": [-0.43, -1.96, -2.81], "Zn47": [-1.77, 2.69, -1.56]}}, "change of HSE06's formation energy in a cell of twice the area, eV": 0.0}], "to_add_to_HSE06's_formation_energies_eV": {"with Hf from amorphous HfO₂ that is in equilibrium with the element O": 10.39}, "charges_tried_and_not_held": {"HSE06": {"0": "an electron lay in the stack's own empty states, wholly or in part"}, "r²SCAN": {"0": "an electron lay in the stack's own empty states, wholly or in part"}}, "agreement_of_the_functionals": {"formation_energies_of_one_sign": "1 of 1"}, "run_times": ["r²SCAN relaxation in our DFT code, 7 runs (260 atoms): 133 to 1,142 s each on 16 vCPUs (AMD EPYC, Intel Xeon).", "search of the defect's forms with the learned potential PET-MAD, 2 runs (260 atoms): 182 to 258 s each on 16 vCPUs (AMD EPYC).", "r²SCAN single point with a search for lower states in our DFT code, 2 runs (260 atoms): 209 to 239 s each on 32 vCPUs (AMD EPYC, Intel Xeon).", "r²SCAN rough single points on the proposed forms in our DFT code, 2 runs (260 atoms): 44 to 760 s each on 16 vCPUs (AMD EPYC, Intel Xeon).", "relaxations with a learned potential, and not DFT, 2 runs (260 atoms): 8 to 13 s each on one shared H100.", "HSE06 relaxation in our DFT code (260 atoms): 35 s on one H200.", "HSE06 single point with a search for lower states in our DFT code (260 atoms): 1,199 s on 32 vCPUs (AMD EPYC).", "HSE06 relaxation in our DFT code, 2 runs (260 atoms): 600 to 1,508 s each on 32 vCPUs (AMD EPYC 9755, Intel Xeon).", "HSE06 single point with a search for lower states in our DFT code (260 atoms): 64 s on one H100.", "HISS single point with a search for lower states in our DFT code, 2 runs (260 atoms): 1,479 to 1,576 s each on 32 vCPUs (AMD EPYC).", "TASK single point with a search for lower states in our DFT code, 2 runs (260 atoms): 177 to 233 s each on 32 vCPUs (AMD EPYC).", "HSE06 relaxation in our DFT code, 2 runs (520 atoms): 41 to 59 s each on one H100."]}